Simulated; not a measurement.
{"material": "amorphous SiO₂/largely crystalline HfO₂ with an oxide layer of 75% V and 25% Y", "family": "dipole layers between amorphous silica and largely crystalline hafnia", "design": {"dopant": "V", "codopant": "Y", "share": 25}, "added_cations_1e14_per_cm2": {"V": 5.44, "Y": 1.81}, "method": "Learned potentials made this structure. NEP89 quenched the two films, and PET-MAD relaxed them, and then, with every mass set to 25 u, melted the middle of the stack at 5000 K, held it at 3200 K for 4.5 ps, cooled it to 1400 K in 9 ps and then to 100 K, and relaxed it. r²SCAN at 500 eV (PAW, Γ point, dipole correction) then relaxed it for up to 12 steps, towards 0.12 eV/Å. Atoms tagged 0 stayed where the potentials put them, and those tagged 2 moved as one body. The undoped stacks' and crystalline oxides' values were calculated beforehand in the DFT code, with the same PAW files. A threshold shift is the vacuum step of a blank, which is the same stack with a layer of HfO₂, less this stack's.", "check_against_measurements": "This method missed its check: for six elements, differences between mean shifts were 0.32 V off, where 0.25 was allowed and predicting no change gives 0.44. That supports a large change's direction, and not its size. The other quantities are unchecked. No measured shift was compared for V. Measured with Y alone, in other stacks: −0.14 V for 0.1 nm of its oxide, and −0.22 V for 0.7 nm (Zheng et al., IEEE Transactions on Electron Devices, 2022).", "limits": "There is no silicon channel, gate metal or fixed charge, and the layer was put at the interface by hand. The potentials have no explicit long-range electrostatics. PET-MAD's energies favour large dipoles more than r²SCAN's do, so it probably exaggerates differences between layers. The slab's free faces can set its gap. The melt's height is fixed by an assumed volume for each oxide, which the added thickness mostly repeats.", "note": "This is one small glass. Its step scatters from glass to glass by 0.6 to 1.2 V, depending on the layer, so only the mean of many is a prediction. A state's shares are as the DFT code divides it among the atoms, and another division would give other shares.", "zero_of_the_shifts": "The blank only adds HfO₂ to HfO₂, which should shift nothing, yet its vacuum step lies 0.26 ± 0.05 V from that of the stack with no layer, for an unknown cause. So the zero of these shifts is unsure by about that much, and those from the blank were mostly more negative than the measured ones.", "threshold_shift_of_all_cells_V": {"mean": -0.318, "standard_error": 0.074, "cells": 126, "mean_from_the_stack_with_no_layer": -0.05}, "r2SCAN": {"vacuum_step_hafnia_less_silica_eV": -2.382, "slab_gap_eV": 2.637, "highest_filled_state_shares": {"O": 0.95, "Si": 0.03, "Hf": 0.0, "V": 0.0, "Y": 0.02}, "lowest_empty_state_shares": {"O": 0.27, "Si": 0.0, "Hf": 0.02, "V": 0.7, "Y": 0.0}, "threshold_shift_V": 0.954, "largest_force_left_eV_per_angstrom": 0.355, "dopants": {"V": {"effective_coordination_number": 3.75, "oxygen_bond_angstrom": 1.708, "share_of_its_oxygens_on_Si": 0.09, "share_of_its_oxygens_on_Hf": 0.55}, "Y": {"effective_coordination_number": 5.45, "oxygen_bond_angstrom": 2.284, "share_of_its_oxygens_on_Si": 0.36, "share_of_its_oxygens_on_Hf": 0.18}}, "Si_O_Si_bridges": 42, "oxygens_on_one_Si": 13, "O_O_bonds": 0}, "structure_from_the_learned_potentials": {"cell_angstrom": [10.5, 10.5, 30.0], "elements": "O Si Si Si O O O Si O O O Si Si O Si O Si Si Si O Si O O Si O O O Si Si O O O O O Si O O Si O O Si O O O O Si O O Si O O O O Si O Si O O O Si Si O O Si O O O O O O O O O O O O O O O Hf O O O Hf O O O Hf O O Hf O Hf O O O O Hf O O O Hf O O Hf O O Hf Hf Hf O O O Hf O Hf O O O O O Hf Hf Hf Hf O O O Hf Hf O O Hf O O O Hf Hf Hf O Hf O O O O O O O O O O O V O O Y V O O O V V V O O O O Y V O", "tags": "00111100000110111001000110100110001110100111110011010100111110001101111012212111111212121221211121122221122121122121221212122111122212221121222111111111111111111111111111", "positions_angstrom": [[3.377, 3.662, 5.929], [4.443, 4.417, 6.913], [7.007, 6.344, 9.167], [0.971, 0.012, 13.0], [7.87, 6.873, 12.833], [6.859, 7.3, 18.874], [4.053, 10.207, 8.378], [3.452, 9.07, 7.375], [10.32, 10.194, 5.742], [0.429, 7.787, 7.026], [9.6, 4.135, 7.24], [4.771, 9.76, 12.624], [4.838, 0.344, 9.663], [0.727, 4.237, 5.285], [1.342, 0.431, 19.738], [4.237, 1.813, 9.907], [0.872, 7.801, 11.273], [1.226, 7.245, 8.374], [0.24, 4.218, 8.359], [1.806, 2.091, 16.456], [5.361, 7.169, 6.857], [0.87, 9.965, 8.197], [9.397, 2.346, 5.252], [8.706, 6.374, 11.572], [0.655, 1.187, 10.105], [4.699, 8.564, 6.471], [8.168, 2.217, 10.708], [9.644, 3.925, 5.654], [10.428, 0.563, 8.872], [4.476, 0.568, 13.539], [8.996, 0.001, 9.376], [4.219, 6.012, 6.79], [7.773, 5.666, 7.885], [6.551, 6.678, 5.865], [1.217, 2.198, 11.219], [5.917, 6.28, 14.854], [9.964, 3.793, 9.648], [0.819, 9.331, 6.697], [8.612, 4.111, 20.89], [2.749, 7.837, 8.212], [1.814, 3.294, 6.132], [8.144, 6.988, 10.146], [1.882, 1.218, 12.321], [1.854, 9.522, 20.638], [3.112, 6.002, 13.698], [5.423, 5.059, 11.554], [6.019, 4.172, 6.52], [0.948, 5.666, 8.47], [7.833, 0.665, 10.27], [6.441, 0.528, 9.449], [9.992, 1.498, 7.619], [7.41, 1.42, 13.808], [1.41, 1.772, 5.721], [3.653, 3.314, 9.844], [2.364, 9.515, 6.246], [7.235, 5.285, 6.375], [4.914, 6.585, 11.916], [2.106, 3.203, 10.331], [0.597, 7.908, 9.697], [9.227, 3.416, 11.022], [3.483, 7.043, 12.543], [4.112, 3.984, 8.438], [5.928, 7.349, 8.385], [10.37, 1.303, 6.038], [6.293, 5.274, 10.165], [10.488, 2.975, 11.94], [1.483, 3.366, 7.73], [10.231, 6.818, 11.841], [4.656, 9.962, 11.022], [8.575, 4.75, 11.594], [4.139, 4.256, 11.022], [8.346, 4.826, 5.259], [3.501, 4.92, 19.94], [3.322, 5.472, 22.931], [10.321, 0.221, 22.928], [8.575, 9.396, 20.588], [6.82, 7.999, 22.74], [4.417, 2.9, 18.367], [5.025, 2.138, 20.94], [4.998, 5.917, 19.233], [5.152, 6.986, 21.093], [2.678, 1.068, 19.064], [8.533, 1.529, 21.023], [10.322, 3.998, 24.316], [1.747, 6.62, 17.76], [8.57, 2.704, 24.688], [4.42, 6.03, 17.358], [1.571, 1.334, 23.21], [1.404, 1.459, 21.104], [5.07, 7.956, 24.696], [3.322, 3.996, 24.313], [6.781, 2.876, 16.017], [5.073, 1.333, 23.21], [5.805, 8.785, 16.361], [7.924, 4.766, 17.603], [1.545, 6.891, 21.024], [3.32, 2.745, 22.727], [10.463, 8.244, 20.589], [6.482, 4.691, 19.803], [1.575, 5.144, 24.747], [3.321, 0.218, 22.925], [8.571, 6.59, 23.228], [1.57, 2.704, 24.681], [10.147, 6.84, 19.254], [7.085, 7.784, 14.319], [8.572, 10.4, 24.744], [10.322, 5.474, 22.935], [4.189, 5.725, 15.348], [10.32, 9.253, 24.323], [3.661, 8.648, 20.813], [8.083, 7.585, 16.282], [5.071, 2.703, 24.682], [10.314, 2.749, 22.729], [6.863, 2.889, 20.596], [5.072, 5.143, 24.746], [8.838, 0.428, 19.255], [10.312, 8.0, 22.742], [8.569, 7.957, 24.702], [3.642, 8.62, 13.083], [6.82, 2.747, 22.728], [7.777, 9.839, 17.961], [8.571, 1.337, 23.213], [6.874, 8.319, 20.729], [5.074, 6.585, 23.224], [6.823, 3.996, 24.316], [8.43, 6.856, 21.112], [5.347, 9.621, 20.728], [4.033, 3.672, 15.646], [3.195, 2.801, 20.159], [3.321, 9.252, 24.32], [6.823, 5.472, 22.932], [1.572, 10.399, 24.741], [10.304, 2.991, 20.644], [5.07, 10.399, 24.742], [1.569, 7.957, 24.694], [8.573, 5.145, 24.748], [1.436, 5.479, 19.445], [8.534, 5.546, 19.454], [6.822, 9.251, 24.322], [0.042, 1.64, 19.11], [1.572, 6.586, 23.224], [6.822, 0.219, 22.928], [3.319, 7.997, 22.739], [4.311, 1.187, 16.292], [3.388, 7.623, 15.713], [2.322, 7.108, 11.434], [2.025, 3.692, 18.335], [1.484, 3.983, 20.891], [3.87, 7.748, 19.07], [1.513, 10.142, 14.432], [5.888, 4.157, 12.808], [10.213, 4.347, 18.985], [0.692, 3.247, 17.151], [7.557, 2.137, 18.746], [0.116, 9.836, 19.196], [3.351, 9.851, 15.291], [8.325, 0.144, 13.273], [9.964, 0.658, 13.1], [0.72, 4.486, 16.179], [6.098, 9.1, 13.239], [7.875, 3.121, 17.214], [7.083, 8.383, 17.32], [3.56, 2.52, 16.933], [8.441, 9.393, 14.384], [7.789, 10.275, 11.625], [9.449, 2.59, 16.789], [0.845, 9.248, 11.98], [5.54, 2.5, 14.152], [3.004, 7.681, 17.429], [2.535, 9.263, 17.38]]}, "structure_after_r2SCAN": {"cell_angstrom": [10.5, 10.5, 30.0], "elements": "O Si Si Si O O O Si O O O Si Si O Si O Si Si Si O Si O O Si O O O Si Si O O O O O Si O O Si O O Si O O O O Si O O Si O O O O Si O Si O O O Si Si O O Si O O O O O O O O O O O O O O O Hf O O O Hf O O O Hf O O Hf O Hf O O O O Hf O O O Hf O O Hf O O Hf Hf Hf O O O Hf O Hf O O O O O Hf Hf Hf Hf O O O Hf Hf O O Hf O O O Hf Hf Hf O Hf O O O O O O O O O O O V O O Y V O O O V V V O O O O Y V O", "tags": "00111100000110111001000110100110001110100111110011010100111110001101111012212111111212121221211121122221122121122121221212122111122212221121222111111111111111111111111111", "positions_angstrom": [[3.377, 3.662, 5.929], [4.443, 4.417, 6.913], [7.009, 6.355, 9.163], [0.932, 0.08, 12.968], [7.798, 6.84, 12.856], [6.293, 7.809, 19.116], [4.053, 10.207, 8.378], [3.452, 9.07, 7.375], [10.32, 10.194, 5.742], [0.429, 7.787, 7.026], [9.6, 4.135, 7.24], [4.779, 9.834, 12.646], [4.837, 0.356, 9.656], [0.727, 4.237, 5.285], [0.674, 0.926, 20.018], [4.189, 1.803, 9.894], [0.843, 7.855, 11.274], [1.226, 7.245, 8.374], [0.24, 4.218, 8.359], [1.775, 2.465, 16.432], [5.361, 7.169, 6.857], [0.87, 9.965, 8.197], [9.397, 2.346, 5.252], [8.682, 6.408, 11.589], [0.681, 1.23, 10.073], [4.699, 8.564, 6.471], [8.151, 2.268, 10.719], [9.644, 3.925, 5.654], [10.428, 0.563, 8.872], [4.479, 0.656, 13.534], [9.005, 0.028, 9.438], [4.219, 6.012, 6.79], [7.773, 5.666, 7.885], [6.551, 6.678, 5.865], [1.218, 2.248, 11.19], [5.699, 6.652, 15.018], [9.952, 3.806, 9.641], [0.819, 9.331, 6.697], [7.943, 4.62, 21.212], [2.749, 7.837, 8.212], [1.814, 3.294, 6.132], [8.125, 7.018, 10.162], [1.866, 1.267, 12.3], [1.187, 10.003, 20.918], [3.062, 6.135, 13.749], [5.431, 5.082, 11.568], [6.019, 4.172, 6.52], [0.948, 5.666, 8.47], [7.82, 0.719, 10.28], [6.438, 0.58, 9.443], [9.992, 1.498, 7.619], [7.394, 1.388, 14.031], [1.41, 1.772, 5.721], [3.66, 3.322, 9.843], [2.364, 9.515, 6.246], [7.235, 5.285, 6.375], [4.871, 6.592, 11.925], [2.109, 3.271, 10.331], [0.582, 7.908, 9.695], [9.228, 3.453, 11.017], [3.468, 7.113, 12.556], [4.112, 3.984, 8.438], [5.928, 7.349, 8.385], [10.37, 1.303, 6.038], [6.293, 5.3, 10.178], [10.491, 3.014, 11.927], [1.483, 3.366, 7.73], [10.184, 6.913, 11.883], [4.701, 9.993, 11.039], [8.594, 4.787, 11.604], [4.197, 4.197, 11.056], [8.346, 4.826, 5.259], [2.916, 5.314, 19.973], [2.696, 6.0, 23.175], [9.695, 0.749, 23.172], [7.915, 9.908, 20.835], [6.195, 8.527, 22.985], [3.793, 3.194, 18.376], [4.412, 2.684, 21.103], [4.406, 6.398, 19.429], [4.527, 7.448, 21.321], [2.013, 1.49, 19.309], [7.867, 2.03, 21.269], [9.696, 4.526, 24.561], [1.2, 7.051, 17.901], [7.944, 3.232, 24.932], [3.985, 6.424, 17.515], [0.945, 1.863, 23.455], [0.792, 1.958, 21.373], [4.444, 8.485, 24.94], [2.696, 4.525, 24.558], [6.66, 3.294, 16.127], [4.447, 1.862, 23.455], [5.035, 9.175, 16.875], [7.475, 5.302, 17.782], [0.95, 7.389, 21.237], [2.694, 3.274, 22.972], [9.805, 8.749, 20.824], [5.905, 5.169, 19.936], [0.949, 5.672, 24.992], [2.695, 0.747, 23.169], [7.945, 7.118, 23.472], [0.945, 3.232, 24.926], [9.525, 7.418, 19.442], [7.099, 7.855, 14.316], [7.946, 10.929, 24.989], [9.696, 6.002, 23.179], [3.977, 6.04, 15.487], [9.694, 9.782, 24.568], [2.969, 9.054, 20.99], [7.483, 8.19, 16.442], [4.445, 3.231, 24.927], [9.688, 3.277, 22.974], [6.287, 3.401, 20.812], [4.446, 5.671, 24.99], [8.215, 0.923, 19.502], [9.686, 8.529, 22.986], [7.943, 8.486, 24.947], [3.665, 8.687, 13.099], [6.194, 3.275, 22.972], [7.145, 10.378, 18.168], [7.945, 1.865, 23.458], [6.213, 8.834, 20.977], [4.448, 7.114, 23.468], [6.197, 4.524, 24.56], [7.834, 7.392, 21.362], [4.644, 10.061, 20.932], [4.014, 3.969, 15.617], [2.591, 3.229, 20.265], [2.696, 9.78, 24.564], [6.197, 6.0, 23.177], [0.947, 10.927, 24.986], [9.695, 3.524, 20.903], [4.444, 10.927, 24.987], [0.943, 8.486, 24.939], [7.947, 5.673, 24.993], [0.815, 6.004, 19.633], [7.915, 6.071, 19.744], [6.196, 9.78, 24.566], [-0.604, 2.112, 19.442], [0.946, 7.115, 23.469], [6.196, 0.747, 23.172], [2.693, 8.525, 22.984], [4.303, 1.415, 16.198], [2.917, 7.812, 15.766], [2.295, 7.177, 11.461], [1.234, 4.198, 18.428], [0.957, 4.432, 21.028], [3.211, 8.137, 19.253], [1.467, 10.244, 14.406], [5.95, 4.226, 12.838], [9.569, 4.97, 19.439], [0.547, 3.689, 16.938], [7.138, 2.732, 18.91], [-0.526, 10.315, 19.434], [3.3, 10.01, 15.306], [8.306, 0.183, 13.314], [9.916, 0.739, 13.068], [0.696, 4.926, 15.962], [6.102, 9.189, 13.329], [7.622, 3.67, 17.398], [6.492, 8.881, 17.572], [3.476, 2.754, 16.774], [8.55, 9.346, 14.302], [7.704, 10.386, 11.672], [9.263, 3.248, 16.981], [0.81, 9.321, 11.948], [5.573, 2.611, 14.205], [2.525, 8.012, 17.477], [2.177, 9.611, 17.339]]}, "run_times": ["melt and quench of 2 cells with the learned potential PET-MAD, 64 runs (170 atoms): 2,615 to 6,395 s each on 4 vCPUs (AMD EPYC, Intel Xeon).", "r²SCAN relaxation, 128 runs (170 atoms): 99 to 728 s each on 16 vCPUs (AMD EPYC, Intel Xeon).", "HSE06 single point, 4 runs (170 atoms): 606 to 1,028 s each on 16 vCPUs (AMD EPYC, Intel Xeon)."]}